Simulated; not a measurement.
{"material": "amorphous Co₆₇B₁₂Fe₁₁Ta₁₀", "nominal_atomic_percent": {"B": 12.0, "Co": 67.0, "Fe": 11.0, "Ta": 10.0}, "how_its_cells_were_made": "The learned potential PET-OMat-S 1.0 cooled 4 melts of about 100 atoms (starting temperature 3600 to 4400 K) at 99 to 120 K/ps, with its pressure corrected to DFT's, to 45% of their starting temperature, and then to 300 K in a few ps. VASP, in r²SCAN at one k-point, with collinear spin from a ferromagnetic start, then relaxed each glass's atoms and volume at 0 K. So fast a quench leaves more disorder than a real glass has, and the composition may really crystallise or unmix.", "cell": "Number 1 of 4. One cell's values scatter about the glass's.", "atoms_in_the_cell": {"B": 12, "Co": 66, "Fe": 11, "Ta": 10}, "structure": {"method": "A learned potential's quench, relaxed in r²SCAN by VASP.", "cubic_cell_side_angstrom": 10.302, "positions_angstrom": {"B": [[4.94, 2.2, 0.75], [2.34, 7.63, 0.83], [9.02, 1.81, 7.56], [5.17, 9.23, 9.23], [9.8, 2.61, 2.36], [8.26, 9.36, 8.94], [6.71, 4.64, 9.45], [10.08, 8.13, 6.67], [4.89, 6.9, 4.27], [4.91, 2.49, 7.18], [4.91, 7.57, 8.75], [0.42, 6.11, 3.23]], "Co": [[2.52, 6.07, 9.63], [2.18, 6.7, 3.94], [8.55, 1.88, 5.49], [0.06, 3.29, 4.31], [10.08, 1.13, 3.71], [9.52, 3.01, 0.43], [9.22, 0.94, 9.44], [3.81, 0.46, 5.53], [9.02, 7.48, 8.71], [3.41, 6.72, 7.61], [0.06, 6.55, 0.26], [3.47, 5.58, 5.63], [7.85, 0.2, 7.18], [9.51, 6.16, 6.61], [10.04, 9.67, 7.92], [5.55, 7.02, 6.55], [7.2, 4.94, 2.75], [7.01, 6.38, 4.8], [4.33, 5.61, 2.75], [1.99, 1.66, 4.52], [9.47, 3.76, 6.74], [6.61, 8.62, 8.04], [10.07, 7.57, 4.57], [8.27, 5.24, 0.32], [1.08, 7.58, 8.27], [8.49, 1.12, 1.64], [5.0, 5.56, 9.0], [3.07, 1.6, 7.61], [9.08, 5.22, 4.3], [7.63, 0.43, 3.91], [8.0, 2.84, 3.27], [0.4, 1.36, 6.33], [3.91, 9.21, 7.43], [1.65, 3.34, 6.25], [5.43, 0.63, 7.68], [5.26, 3.36, 2.62], [3.54, 7.89, 2.63], [6.96, 3.05, 0.79], [9.45, 9.41, 2.88], [4.32, 6.89, 0.63], [7.19, 9.33, 1.92], [1.37, 5.23, 7.61], [5.88, 5.23, 0.91], [0.9, 5.27, 5.25], [3.29, 4.01, 8.18], [9.9, 4.67, 2.1], [8.04, 7.96, 6.35], [7.6, 8.47, 4.16], [0.87, 7.95, 2.19], [5.99, 9.43, 5.87], [9.02, 9.1, 0.51], [3.81, 3.03, 5.62], [8.14, 3.31, 8.91], [6.04, 7.24, 2.5], [5.35, 4.66, 4.59], [1.76, 9.74, 6.55], [9.71, 5.12, 8.79], [1.43, 2.97, 1.92], [3.16, 8.48, 9.49], [2.63, 9.68, 1.31], [1.21, 4.32, 10.27], [7.42, 5.87, 7.85], [7.44, 4.05, 5.44], [3.73, 8.16, 5.34], [6.99, 2.43, 7.23], [0.83, 8.74, 10.21]], "Fe": [[1.78, 0.14, 8.95], [6.14, 1.2, 2.21], [5.52, 4.48, 6.94], [1.65, 7.37, 6.09], [5.35, 2.98, 9.19], [9.42, 9.76, 5.39], [4.07, 0.57, 9.77], [1.96, 5.76, 1.72], [3.73, 4.18, 0.81], [2.68, 2.31, 10.19], [4.99, 9.19, 1.05]], "Ta": [[2.58, 4.06, 3.7], [0.62, 0.74, 1.17], [3.47, 1.42, 2.43], [6.79, 0.59, 9.92], [6.84, 7.53, 10.24], [8.67, 7.02, 2.28], [5.16, 9.48, 3.63], [1.81, 9.49, 3.9], [0.66, 2.62, 8.57], [5.89, 1.9, 4.89]]}}, "density": {"method": "The volume that VASP's r²SCAN gave after the learned potential's quench.", "known_error": "Against 31 measured amorphous metals it was 3% high on average, and its root-mean-square error in a change was 9%.", "g_per_cm3": 9.79}}